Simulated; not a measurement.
{"series": "AlN with 2 Mg on cation sites and 2 X on cation sites, in a cell of 48 formula units, stress-free", "what_changes": "the element X", "about": "These values are gathered from the members' own records, and the series may have further members that aren't given here. A pair of members is compared in the methods that have both. The methods disagree on it if two put it in opposite orders, each by more than any stated margin, and it's otherwise too close to tell if one is within that margin. Signs are counted likewise. A percentage is null where the mean size is within the margin. Agreement between methods doesn't show that they're right.", "quantities": [{"quantity": "the rock salt phase's energy over the wurtzite phase's, in meV per formula unit", "methods_and_checks": ["DFT, from structures that the learned potential PET-MAD proposed. Each semilocal functional has its own relaxations, and any other method is a single point on those of r²SCAN+rVV10. Rock salt's cations are always quasi-random. The nearest checks against measurements follow, for r²SCAN+rVV10. The dopant's share past which rock salt is lower than wurtzite, against where it first appears in films: 33% off on 4 values (mark 25%). This missed our marks. It's 49% against 35 to 40% in AlScN, 37% against 58% in ZnMgO, and 19% against 30% in AlCrN."], "members": [{"member": "Ti", "r²SCAN+rVV10": 254.9, "r²SCAN": 297.0, "PBEsol": 167.4, "LDA": 150.0, "HSE06": 249.1}, {"member": "Zr", "r²SCAN+rVV10": 272.5, "r²SCAN": 314.3, "PBEsol": 181.5, "LDA": 167.0, "HSE06": 263.5}, {"member": "Hf", "r²SCAN+rVV10": 266.4, "r²SCAN": 308.7, "PBEsol": 178.0, "LDA": 163.2, "HSE06": 259.6}, {"member": "Si", "r²SCAN+rVV10": 316.2, "r²SCAN": 357.6, "PBEsol": 222.3, "LDA": 207.1, "HSE06": 306.7}, {"member": "Ge", "r²SCAN+rVV10": 322.1, "r²SCAN": 364.1, "PBEsol": 232.1, "LDA": 217.9, "HSE06": 316.5}, {"member": "Sn", "r²SCAN+rVV10": 317.5, "r²SCAN": 359.5, "PBEsol": 231.7, "LDA": 218.6, "HSE06": 313.1}], "agreement": {"margin": 2.0, "all methods": {"on_each_member's_sign": {"agree": 6, "disagree": 0}, "on_each_pair's_order": {"agree": 13, "disagree": 0, "too_close_to_tell": 2}}, "r²SCAN against r²SCAN+rVV10": {"on_each_member's_sign": {"agree": 6, "disagree": 0}, "on_each_pair's_order": {"agree": 14, "disagree": 0, "too_close_to_tell": 1}, "mean_difference": 41.9, "mean_absolute_difference_as_percent_of_the_mean_size": 14.4, "mean_absolute_difference_in_changes_between_members_as_percent_of_their_mean_size": 1.0}, "PBEsol against r²SCAN+rVV10": {"on_each_member's_sign": {"agree": 6, "disagree": 0}, "on_each_pair's_order": {"agree": 13, "disagree": 0, "too_close_to_tell": 2}, "mean_difference": -89.4, "mean_absolute_difference_as_percent_of_the_mean_size": 30.7, "mean_absolute_difference_in_changes_between_members_as_percent_of_their_mean_size": 9.9}, "LDA against r²SCAN+rVV10": {"on_each_member's_sign": {"agree": 6, "disagree": 0}, "on_each_pair's_order": {"agree": 13, "disagree": 0, "too_close_to_tell": 2}, "mean_difference": -104.0, "mean_absolute_difference_as_percent_of_the_mean_size": 35.8, "mean_absolute_difference_in_changes_between_members_as_percent_of_their_mean_size": 11.0}, "HSE06 against r²SCAN+rVV10": {"on_each_member's_sign": {"agree": 6, "disagree": 0}, "on_each_pair's_order": {"agree": 14, "disagree": 0, "too_close_to_tell": 1}, "mean_difference": -6.85, "mean_absolute_difference_as_percent_of_the_mean_size": 2.3, "mean_absolute_difference_in_changes_between_members_as_percent_of_their_mean_size": 6.9}}}, {"quantity": "the wurtzite phase's gap, in eV", "methods_and_checks": ["DFT, from structures that the learned potential PET-MAD proposed. Each semilocal functional has its own relaxations, and any other method is a single point on those of r²SCAN+rVV10. The gap counts a defect's level. The nearest checks against measurements follow. The HSE06 gap, against AlScN, AlBN, AlYN and ZnMgO films: 12% off on 13 values (mark 10%); the changes are 39% off; 7 of 8 go the right way. This missed our marks."], "members": [{"member": "Ti", "r²SCAN+rVV10": 3.31, "r²SCAN": 3.31, "PBEsol": 2.91, "LDA": 2.92, "HSE06": 4.39}, {"member": "Zr", "r²SCAN+rVV10": 4.15, "r²SCAN": 4.17, "PBEsol": 3.63, "LDA": 3.63, "HSE06": 5.0}, {"member": "Hf", "r²SCAN+rVV10": 4.45, "r²SCAN": 4.46, "PBEsol": 3.73, "LDA": 3.92, "HSE06": 5.19}, {"member": "Si", "r²SCAN+rVV10": 4.62, "r²SCAN": 4.63, "PBEsol": 3.86, "LDA": 4.16, "HSE06": 5.37}, {"member": "Ge", "r²SCAN+rVV10": 4.33, "r²SCAN": 4.34, "PBEsol": 3.62, "LDA": 3.88, "HSE06": 5.14}, {"member": "Sn", "r²SCAN+rVV10": 3.88, "r²SCAN": 3.88, "PBEsol": 3.23, "LDA": 3.43, "HSE06": 4.71}], "agreement": {"margin": 0.03, "all methods": {"on_each_member's_sign": {"agree": 6, "disagree": 0}, "on_each_pair's_order": {"agree": 14, "disagree": 0, "too_close_to_tell": 1}}, "r²SCAN against r²SCAN+rVV10": {"on_each_member's_sign": {"agree": 6, "disagree": 0}, "on_each_pair's_order": {"agree": 15, "disagree": 0}, "mean_difference": 0.00833, "mean_absolute_difference_as_percent_of_the_mean_size": 0.2, "mean_absolute_difference_in_changes_between_members_as_percent_of_their_mean_size": 1.5}, "PBEsol against r²SCAN+rVV10": {"on_each_member's_sign": {"agree": 6, "disagree": 0}, "on_each_pair's_order": {"agree": 14, "disagree": 0, "too_close_to_tell": 1}, "mean_difference": -0.627, "mean_absolute_difference_as_percent_of_the_mean_size": 15.2, "mean_absolute_difference_in_changes_between_members_as_percent_of_their_mean_size": 29.1}, "LDA against r²SCAN+rVV10": {"on_each_member's_sign": {"agree": 6, "disagree": 0}, "on_each_pair's_order": {"agree": 15, "disagree": 0}, "mean_difference": -0.467, "mean_absolute_difference_as_percent_of_the_mean_size": 11.3, "mean_absolute_difference_in_changes_between_members_as_percent_of_their_mean_size": 10.9}, "HSE06 against r²SCAN+rVV10": {"on_each_member's_sign": {"agree": 6, "disagree": 0}, "on_each_pair's_order": {"agree": 15, "disagree": 0}, "mean_difference": 0.843, "mean_absolute_difference_as_percent_of_the_mean_size": 20.5, "mean_absolute_difference_in_changes_between_members_as_percent_of_their_mean_size": 23.9}}}, {"quantity": "the barrier to uniform reversal by the layered hexagonal structure, in meV per formula unit", "methods_and_checks": ["DFT, from structures that the learned potential PET-MAD proposed. Each semilocal functional has its own relaxations, and any other method is a single point on those of r²SCAN+rVV10. A barrier is its top over the starting state, so it leaves out the larger climb from any lower structure on the way. Barriers have no measured values. The nearest checks against measurements follow, for r²SCAN+rVV10. The steepest slope of a uniform reversal's energy against its polarisation, in stress-free cells, against alloy films' coercive fields: 4.0 times as large on 9 values (mark 50%). This missed our marks. In clamped AlScN it's 6 times. Films switch by nuclei and moving walls. That slope's relative changes, against those of coercive fields: the changes are 39% off; 12 of 14 go the right way. This met our marks."], "members": [{"member": "Ti", "r²SCAN+rVV10": 186.4, "r²SCAN": 195.2, "PBEsol": 156.5, "LDA": 154.1, "HSE06": 185.0}, {"member": "Zr", "r²SCAN+rVV10": 189.7, "r²SCAN": 198.3, "PBEsol": 158.0, "LDA": 156.4, "HSE06": 186.3}, {"member": "Hf", "r²SCAN+rVV10": 188.8, "r²SCAN": 197.5, "PBEsol": 158.3, "LDA": 156.6, "HSE06": 186.3}, {"member": "Si", "r²SCAN+rVV10": 231.6, "r²SCAN": 240.5, "PBEsol": 198.8, "LDA": 197.6, "HSE06": 229.3}, {"member": "Ge", "r²SCAN+rVV10": 233.7, "r²SCAN": 242.7, "PBEsol": 201.7, "LDA": 201.1, "HSE06": 231.9}, {"member": "Sn", "r²SCAN+rVV10": 227.2, "r²SCAN": 236.2, "PBEsol": 197.1, "LDA": 196.6, "HSE06": 225.8}], "agreement": {"margin": 2.0, "all methods": {"on_each_member's_sign": {"agree": 6, "disagree": 0}, "on_each_pair's_order": {"agree": 11, "disagree": 0, "too_close_to_tell": 4}}, "r²SCAN against r²SCAN+rVV10": {"on_each_member's_sign": {"agree": 6, "disagree": 0}, "on_each_pair's_order": {"agree": 14, "disagree": 0, "too_close_to_tell": 1}, "mean_difference": 8.83, "mean_absolute_difference_as_percent_of_the_mean_size": 4.2, "mean_absolute_difference_in_changes_between_members_as_percent_of_their_mean_size": 0.7}, "PBEsol against r²SCAN+rVV10": {"on_each_member's_sign": {"agree": 6, "disagree": 0}, "on_each_pair's_order": {"agree": 11, "disagree": 0, "too_close_to_tell": 4}, "mean_difference": -31.2, "mean_absolute_difference_as_percent_of_the_mean_size": 14.9, "mean_absolute_difference_in_changes_between_members_as_percent_of_their_mean_size": 5.3}, "LDA against r²SCAN+rVV10": {"on_each_member's_sign": {"agree": 6, "disagree": 0}, "on_each_pair's_order": {"agree": 13, "disagree": 0, "too_close_to_tell": 2}, "mean_difference": -32.5, "mean_absolute_difference_as_percent_of_the_mean_size": 15.5, "mean_absolute_difference_in_changes_between_members_as_percent_of_their_mean_size": 5.1}, "HSE06 against r²SCAN+rVV10": {"on_each_member's_sign": {"agree": 6, "disagree": 0}, "on_each_pair's_order": {"agree": 12, "disagree": 0, "too_close_to_tell": 3}, "mean_difference": -2.13, "mean_absolute_difference_as_percent_of_the_mean_size": 1.0, "mean_absolute_difference_in_changes_between_members_as_percent_of_their_mean_size": 3.4}}}, {"quantity": "the barrier on the lowest free path found, in meV per formula unit", "methods_and_checks": ["DFT, from structures that the learned potential PET-MAD proposed. Each semilocal functional has its own relaxations, and any other method is a single point on those of r²SCAN+rVV10. A barrier is its top over the starting state, so it leaves out the larger climb from any lower structure on the way. On a free path the rows of atoms needn't reverse in step, so its barrier depends on the cell's size. The main method is r²SCAN+rVV10. The other methods have only the saddle that is highest in the main one. Barriers have no measured values. The nearest checks against measurements follow, for r²SCAN+rVV10. The steepest slope of a uniform reversal's energy against its polarisation, in stress-free cells, against alloy films' coercive fields: 4.0 times as large on 9 values (mark 50%). This missed our marks. In clamped AlScN it's 6 times. Films switch by nuclei and moving walls. That slope's relative changes, against those of coercive fields: the changes are 39% off; 12 of 14 go the right way. This met our marks."], "members": [{"member": "Ti", "r²SCAN+rVV10": 88.2, "r²SCAN": 84.7, "PBEsol": 85.9, "LDA": 89.2, "HSE06": 85.1}, {"member": "Zr", "r²SCAN+rVV10": 85.9, "r²SCAN": 82.2, "PBEsol": 84.2, "LDA": 87.5, "HSE06": 83.0}, {"member": "Hf", "r²SCAN+rVV10": 87.1, "r²SCAN": 83.4, "PBEsol": 85.0, "LDA": 88.3, "HSE06": 83.9}, {"member": "Si", "r²SCAN+rVV10": 91.5, "r²SCAN": 88.6, "PBEsol": 89.2, "LDA": 92.1, "HSE06": 89.6}, {"member": "Ge", "r²SCAN+rVV10": 91.2, "r²SCAN": 87.6, "PBEsol": 88.8, "LDA": 92.4, "HSE06": 87.9}, {"member": "Sn", "r²SCAN+rVV10": 86.8, "r²SCAN": 83.1, "PBEsol": 84.8, "LDA": 88.4, "HSE06": 83.7}], "agreement": {"margin": 2.0, "all methods": {"on_each_member's_sign": {"agree": 6, "disagree": 0}, "on_each_pair's_order": {"agree": 8, "disagree": 0, "too_close_to_tell": 7}}, "r²SCAN against r²SCAN+rVV10": {"on_each_member's_sign": {"agree": 6, "disagree": 0}, "on_each_pair's_order": {"agree": 9, "disagree": 0, "too_close_to_tell": 6}, "mean_difference": -3.52, "mean_absolute_difference_as_percent_of_the_mean_size": 4.0, "mean_absolute_difference_in_changes_between_members_as_percent_of_their_mean_size": 11.1}, "PBEsol against r²SCAN+rVV10": {"on_each_member's_sign": {"agree": 6, "disagree": 0}, "on_each_pair's_order": {"agree": 8, "disagree": 0, "too_close_to_tell": 7}, "mean_difference": -2.13, "mean_absolute_difference_as_percent_of_the_mean_size": 2.4, "mean_absolute_difference_in_changes_between_members_as_percent_of_their_mean_size": 10.9}, "LDA against r²SCAN+rVV10": {"on_each_member's_sign": {"agree": 6, "disagree": 0}, "on_each_pair's_order": {"agree": 8, "disagree": 0, "too_close_to_tell": 7}, "mean_difference": 1.2, "mean_absolute_difference_as_percent_of_the_mean_size": 1.4, "mean_absolute_difference_in_changes_between_members_as_percent_of_their_mean_size": 16.1}, "HSE06 against r²SCAN+rVV10": {"on_each_member's_sign": {"agree": 6, "disagree": 0}, "on_each_pair's_order": {"agree": 9, "disagree": 0, "too_close_to_tell": 6}, "mean_difference": -2.92, "mean_absolute_difference_as_percent_of_the_mean_size": 3.3, "mean_absolute_difference_in_changes_between_members_as_percent_of_their_mean_size": 18.7}}}, {"quantity": "the polarisation that reverses by the layered hexagonal structure, in μC/cm²", "methods_and_checks": ["DFT, from structures that the learned potential PET-MAD proposed. Each semilocal functional has its own relaxations, and any other method is a single point on those of r²SCAN+rVV10. The nearest checks against measurements follow, for r²SCAN+rVV10. The polarisation, against the remanent one of AlScN, AlBN, AlYN, AlGdN, GaScN and ZnMgO films: 7% off on 15 values (mark 10%); the changes are 37% off; 6 of 6 go the right way. This met our marks."], "members": [{"member": "Ti", "r²SCAN+rVV10": 132.4, "r²SCAN": 132.2, "PBEsol": 131.2, "LDA": 133.3}, {"member": "Zr", "r²SCAN+rVV10": 130.1, "r²SCAN": 129.9, "PBEsol": 128.9, "LDA": 130.8}, {"member": "Hf", "r²SCAN+rVV10": 130.5, "r²SCAN": 130.3, "PBEsol": 129.3, "LDA": 131.3}, {"member": "Si", "r²SCAN+rVV10": 135.0, "r²SCAN": 134.8, "PBEsol": 133.9, "LDA": 136.1}, {"member": "Ge", "r²SCAN+rVV10": 134.5, "r²SCAN": 134.2, "PBEsol": 133.4, "LDA": 135.5}, {"member": "Sn", "r²SCAN+rVV10": 132.7, "r²SCAN": 132.5, "PBEsol": 131.7, "LDA": 133.8}], "agreement": {"margin": 0.3, "all methods": {"on_each_member's_sign": {"agree": 6, "disagree": 0}, "on_each_pair's_order": {"agree": 14, "disagree": 0, "too_close_to_tell": 1}}, "r²SCAN against r²SCAN+rVV10": {"on_each_member's_sign": {"agree": 6, "disagree": 0}, "on_each_pair's_order": {"agree": 14, "disagree": 0, "too_close_to_tell": 1}, "mean_difference": -0.217, "mean_absolute_difference_as_percent_of_the_mean_size": 0.2, "mean_absolute_difference_in_changes_between_members_as_percent_of_their_mean_size": 1.4}, "PBEsol against r²SCAN+rVV10": {"on_each_member's_sign": {"agree": 6, "disagree": 0}, "on_each_pair's_order": {"agree": 14, "disagree": 0, "too_close_to_tell": 1}, "mean_difference": -1.13, "mean_absolute_difference_as_percent_of_the_mean_size": 0.9, "mean_absolute_difference_in_changes_between_members_as_percent_of_their_mean_size": 3.8}, "LDA against r²SCAN+rVV10": {"on_each_member's_sign": {"agree": 6, "disagree": 0}, "on_each_pair's_order": {"agree": 14, "disagree": 0, "too_close_to_tell": 1}, "mean_difference": 0.933, "mean_absolute_difference_as_percent_of_the_mean_size": 0.7, "mean_absolute_difference_in_changes_between_members_as_percent_of_their_mean_size": 8.2}}}]}